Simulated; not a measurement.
{"formula": "Mg3NiRh2In3", "space_group": "P-62m", "property": "electric field gradients and quadrupole couplings", "method": {"name": "r²SCAN", "program": "our DFT code", "known_error": "In our tests on 74 crystals, 83 quadrupole couplings of various elements lay typically 10% from the measured ones, and within 25% four times in five, though small ones can be far off."}, "notes": ["The gradients are for atoms at rest. Vzz is the tensor's principal value of largest size. A coupling is the size of eQVzz/h, for the isotope's tabulated quadrupole moment Q (Stone, IAEA, INDC(NDS)-0833, 2021).", "Spin–orbit coupling is left out, which can move the gradients at and beside In. In our tests it moved some heavy elements' by next to nothing, and Bi's in Bi₂Se₃ by over half.", "The gradient at Ni is less sure than the known error says. In our repeats of gradients over 0.3 × 10²¹ V/m² that passed our other checks, our DFT code's and VASP's sizes differed by over a quarter at 17 of 48 sites of Ni and 12 of 44 of Ir, against 4% of all others."], "caution": "Some of these results are doubtful; see the notes after them.", "structure": {"cell": {"a": 7.583, "c": 3.14}, "sites": [["Mg", "3f", 0.3891, 0, 0], ["Ni", "1a", 0, 0, 0], ["Rh", "2d", "1/3", "2/3", 0.5], ["In", "3g", 0.7212, 0, 0.5]], "relaxed_in": "r²SCAN", "starting_structure": "a calculated one from the Alexandria database"}, "values": {"sites": {"Mg": {"Vzz_1e21_V_per_m2": 1.03, "asymmetry": 0.98, "isotope": "25Mg", "quadrupole_coupling_size_MHz": 4.95, "highest_NQR_line_MHz": 1.31}, "Ni": {"Vzz_1e21_V_per_m2": 1.26, "asymmetry": 0.0, "isotope": "61Ni", "quadrupole_coupling_size_MHz": 4.92, "highest_NQR_line_MHz": 2.46}, "Rh": {"Vzz_1e21_V_per_m2": null}, "In": {"Vzz_1e21_V_per_m2": 10.1, "asymmetry": 0.59, "Vzz_axis": "along c", "isotope": "115In", "quadrupole_coupling_size_MHz": 188, "highest_NQR_line_MHz": 30.5}}}, "ground_state": {"method": "r²SCAN", "program": "our DFT code", "energy_above_hull_meV_per_atom": 75, "magnetic_order": "none"}, "notes_on_the_results": {"notes": ["In 10²¹ V/m², Vzz comes out as +0.83 (asymmetry 0.00) at Rh. That isn't given as a value, since it changes much with the k-points.", "By Löwdin's projections, In's p orbital along the axis of Vzz holds 0.78 electrons, and the two across it 0.94 each on average. These counts move charge from anions to cations, so they compare only between sites with like neighbours, and to about 0.03 electron. In our tests an imbalance of under 0.2 electron followed the gradient poorly.", "At Mg and Ni, a coarser mesh of k-points may change the gradient by up to a quarter, or by 0.04 × 10²¹ V/m² where it is small.", "Where the asymmetry is near 1, Vzz's sign and axis say little."]}, "run_times": {"this_property": ["Our DFT code, r²SCAN single point with electric field gradients (9 atoms, 3,146 k-points): 25 s on 16 vCPUs (AMD EPYC).", "Our DFT code, r²SCAN single point with electric field gradients (9 atoms, 1,620 k-points): 47 s on 4 vCPUs (AMD EPYC).", "Our DFT code, r²SCAN single point (9 atoms, 784 k-points): 49 s on 4 vCPUs (Intel Xeon).", "Together these used 13 vCPU-minutes."]}}